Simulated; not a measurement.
{"formula": "Hg2GeSiAs4", "space_group": "I-4", "property": "dielectric response", "method": {"name": "r²SCAN perturbation theory for the field, and r²SCAN+rVV10 finite displacements for the vibrations, at 0 K", "program": "dft", "known_error": "In our tests against measurements, in r²SCAN, electronic permittivities were typically 5% off (81 crystals)."}, "notes": ["HSE06, or a U, can also open a gap in a crystal that is really a metal, and an insulator's response then doesn't apply to it."], "caution": "The crystal's structure or ground state is in some doubt; see the notes after the results.", "values": {"static_permittivity": null, "electronic_permittivity": null, "ionic_permittivity": null, "refractive_index": null, "principal_refractive_indices": null, "birefringence": null, "reflectance_below_the_gap": null, "electronic_polarisability_Å3_per_formula_unit": null, "static_permittivity_tensor": null, "electronic_permittivity_tensor": null, "born_charges_e": null, "infrared_active_frequencies_cm-1": null, "permittivity_that_each_adds": null, "other_optical_frequencies_cm-1": null, "highest_polar_longitudinal_frequency_cm-1": null}, "structure": {"cell": {"a": 5.916, "c": 11.156}, "sites": [["Hg", "2a", 0, 0, 0], ["Hg", "2c", 0, 0.5, 0.25], ["Ge", "2b", 0, 0, 0.5], ["Si", "2d", 0, 0.5, 0.75], ["As", "8g", 0.2171, 0.2558, 0.6277]], "relaxed_in": "r²SCAN+rVV10", "starting_structure": "a calculated one from the Open Quantum Materials Database"}, "ground_state": {"method": "r²SCAN+rVV10", "program": "dft", "energy_above_hull_meV_per_atom": 47, "magnetic_order": "none"}, "notes_on_the_results": {"notes": ["No permittivity is given. In r²SCAN+rVV10 the crystal has no gap, so it screens a steady field completely.", "The crystal has no gap in r²SCAN+rVV10, and a separate run found one of 0.10 eV in HSE06. Band gap in HSE06, with spin–orbit coupling: none, or under 0.05 eV, against 0.10 eV without it.", "The remaining notes are on the crystal's structure and ground state.", "The ground state's bands, in r²SCAN+rVV10, touch or overlap only slightly, and that functional can close a real gap."]}}